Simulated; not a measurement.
{"fragment": "SiH3SiH2SiH2", "formula": "Si3H7", "covered_by": "Si*, 12 in the cell, or 8.9 a nm²", "face": "Mo₃Si(110)", "about": "Part of a network of reactions for the thermal atomic layer deposition of Mo3Si on itself. The slab was cut from the crystal at rev-vdW-DF2's lattice (a = 4.891 Å), and is 6.7 Å thick, with its lowest 44% of atoms held and Si outermost. In rev-vdW-DF2 it had the lowest surface energy of 15 endings of 5 low-index faces that aren't polar, each in its smallest cell, at chemical potentials midway between those of the film's equilibria with its two neighbouring solids. In rev-vdW-DF2's tests of this slab with Cl, CO and an adatom, a finer k-mesh than the energies' moved an energy of adsorption by up to 0.008 eV (0.5%), a wider cell (where the site was the same) by 0.005 eV (0.3%), and more held layers by 0.05 eV (3.1%), where the percentages are of those energies' mean size.", "method": "Plane-wave PAW DFT in our DFT code. rev-vdW-DF2 made the structures and vibrations, from starts that learned potentials proposed, and r²SCAN+rVV10, optB88-vdW and RPBE are single points on those structures. optB88-vdW is close kin to rev-vdW-DF2, so their agreement shows little. RPBE has no dispersion, so it binds large fragments too weakly, to the slab and to each other. A star marks what is adsorbed. Energies are electronic, with no zero-point energy unless they say so. PET-MAD ran with D3 dispersion. The slab is Mo48Si24, with its lowest 32 atoms held, in a cell of 1.35 nm² by 25 Å, with a dipole correction. Its k-mesh is 2×2 shifted for structures and 3×3 shifted for energies, which are extrapolated from a Gaussian smearing of 0.2 eV. Each energy had a search for lower electronic states. rev-vdW-DF2's also tested for a magnet, and the other methods have spin only where it found one. In a bond or a structure the slab's atoms are marked (s) and the layer's (l), and z is from the slab's highest atom under the layer alone. Atoms count as bonded within 1.22 times the sum of their covalent radii plus 0.1 Å, and hollows of different stacking aren't told apart. Wavenumbers are with the slab held still, so by the reduced mass the stretch of a bond to one of its atoms is too low, by up to about half where that atom is much the lighter. The layer is held still too, so the stretch of a heavy atom's bond to one of its light atoms can be several times too low. The layer serves as the surface. Its atoms stay near their places in the lowest arrangement found in which all touch the slab, and none of the slab's moves by over about 1.8 Å. Each energy is taken against that layer alone. Whatever the equation names is added to the whole layer. Whether such a layer would form, or last at a process's temperature, isn't tested here.", "the_layer_alone_in_rev-vdW-DF2": {"copies_by_their_bonds": {"Si to 3 Mo and 2 Si": 6, "Si to 2 Mo and 2 Si": 4, "Si to 3 Mo and 1 Si": 2}, "contacts_of_bonding_length_between_copies": {"Si–Si": 9}}, "known_errors": ["Against 9 binding energies of H, O and small molecules on Ru, Rh and Ir, derived from measurements, the mean absolute error was 0.33 eV (29% of the mean size) in rev-vdW-DF2, 0.49 (43%) in r²SCAN+rVV10, 0.33 (29%) in optB88-vdW and 0.29 (25%) in RPBE. In rev-vdW-DF2, all of them were too strong. RPBE's error is mostly that of NH₃ and two alkanes, which it binds too weakly or not at all. In rev-vdW-DF2, 7 differences between them of over 0.2 eV (0.61 on average) were 25% off, and 100% had the right sign. So rev-vdW-DF2 missed our pass mark (0.2 eV and 25%, with differences under 50% off and 85% right in sign). Trends between faces are barely tested. No measured case had a halogen, a precursor or a large ligand, or was on Mo or a compound.", "That check is of clean faces. Among spectators only two values were checked, water's binding among O on Ru and CO's barrier to burning among O on Rh (with 0.44 of a layer, against the measured 0.5), and the mean absolute error was 0.18 eV (20% of the mean size) in rev-vdW-DF2, 0.33 (37%) in r²SCAN+rVV10, 0.18 (21%) in optB88-vdW and 0.27 (30%) in RPBE. These are too few for a pass.", "A lower arrangement may exist. A fragment that is no step's reactant has seldom had such a start.", "Of 161 random states and tops on covered faces, a search twice as long from another seed found one lower by over 0.1 eV for 29 (18%), by 1.12 eV at most, and only a higher one for 25. It found one for 1 of the 2 that had none.", "In 14 random cases with no spin in the narrower cells, VASP's r²SCAN+rVV10 gave the saddles' heights over their two ends within 0.008 eV of this program's on average (1.0% of their mean size), and 0.04 eV at worst."], "search": "The learned potential PET-MAD relaxed 112 starts, and then 64 changes to the lowest. Another learned potential relaxed the lowest again, with more starts. DFT relaxed 5 of the proposed structures.", "reaction": "3 SiH4(g) → SiH3SiH2SiH2* + 2.5 H2(g)", "its_energy_eV": {"covered": {"rev-vdW-DF2": -0.95, "r²SCAN+rVV10": -0.9, "optB88-vdW": -0.81, "RPBE": 0.22, "range": "1.17 eV, 162% of their mean size (0.14 eV without RPBE)", "signs": "differ, but only by RPBE's"}, "clean": {"rev-vdW-DF2": -1.97, "r²SCAN+rVV10": -2.07, "optB88-vdW": -1.69, "RPBE": -0.87}}, "rise_from_the_clean_face_eV": {"rev-vdW-DF2": 1.02, "r²SCAN+rVV10": 1.17, "optB88-vdW": 0.88, "RPBE": 1.09, "range": "0.29 eV, 28% of their mean size (0.29 eV without RPBE)", "signs": "agree"}, "in_rev-vdW-DF2": {"bonded": "Si to 2 Mo and 2 Si; H to 1 Mo", "bonded_on_the_clean_face": "Si to 2 Mo and 1 Si; H to 1 Mo (×2); Si to 2 Mo and 2 Si", "bonds_to_the_slab_Å": {"Si1–Mo(s)": [2.55, 2.8], "Si1–Si(s)": [2.71, 2.77], "H2–Mo(s)": [1.83]}, "own_bonds_Å": {"Si1–H2": 1.71, "Si1–H3": 1.52, "Si1–Si4": 2.37, "Si4–H5": 1.5, "Si4–H6": 1.5, "Si4–Si7": 2.36, "Si7–H8": 1.49, "Si7–H9": 1.5, "Si7–H10": 1.49}, "bader_charge_e": -0.23, "bader_charges_e": {"Si1": 0.89, "Si4": 1.27, "Si7": 1.95}, "work_function_eV": {"the_layer_alone": 4.97, "with_it": 4.89}, "wavenumbers_cm-1": "40 54 91 98 146 148 200 239 361 390 438 473 489 535 613 641 645 737 840 881 902 915 1125 1461 1969 2098 2115 2130 2145 2153", "structure_Å": "Si1 0.00 0.00 1.63; H2 0.55 -1.60 1.33; H3 1.27 0.25 2.43; Si4 -1.46 -0.42 3.45; H5 -1.08 0.64 4.43; H6 -2.92 -0.26 3.15; Si7 -1.03 -2.54 4.40; H8 -0.94 -2.43 5.89; H9 0.28 -3.06 3.89; H10 -2.10 -3.52 4.05; Mo(s) 0.45 -1.77 -0.49; Mo(s) -0.42 1.19 -0.59; Si(s) -1.99 -0.88 -0.09; Si(s) 2.02 0.32 -0.14"}, "run_times": ["a search for a fragment's layers with the learned potential PET-MAD (104 atoms): 2,033 s on 16 vCPUs (AMD EPYC).", "anneals by molecular dynamics, and relaxations with a learned potential, and not DFT (84 atoms): 94 s on one shared H100.", "relaxations with a learned potential, and not DFT, 2 runs (84 to 94 atoms): 1 to 20 s each on one shared H100.", "rev-vdW-DF2 relaxation of a slab in our DFT code, 10 runs (84 to 94 atoms): 54 to 506 s each on 16 vCPUs (AMD EPYC, Intel Xeon).", "rev-vdW-DF2 single point on a slab in our DFT code, with a search for lower electronic states, 5 runs (84 to 94 atoms): 22 to 727 s each on 16 vCPUs (AMD EPYC, Intel Xeon).", "a search for a fragment's poses with the learned potential PET-MAD (94 atoms): 395 s on 16 vCPUs (AMD EPYC).", "r²SCAN+rVV10 single point on a slab in our DFT code, with a search for lower electronic states, 2 runs (84 to 94 atoms): 233 to 271 s each on 16 vCPUs (Intel Xeon).", "optB88-vdW single point on a slab in our DFT code, with a search for lower electronic states, 2 runs (84 to 94 atoms): 46 to 70 s each on 16 vCPUs (AMD EPYC, Intel Xeon).", "RPBE single point on a slab in our DFT code, with a search for lower electronic states, 2 runs (84 to 94 atoms): 60 to 61 s each on 16 vCPUs (Intel Xeon).", "rev-vdW-DF2 force constants of an adsorbate by finite differences in our DFT code, 2 runs (94 atoms): 379 to 458 s each on 16 vCPUs (AMD EPYC)."]}